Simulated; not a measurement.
{"material": "amorphous SiO₂/largely crystalline HfO₂ with an oxide layer of 75% Pm and 25% Sn", "family": "dipole layers between amorphous silica and largely crystalline hafnia", "design": {"dopant": "Sn", "codopant": "Pm", "share": 75}, "added_cations_1e14_per_cm2": {"Pm": 5.44, "Sn": 1.81}, "method": "Learned potentials made this structure. NEP89 quenched the two films, and PET-MAD relaxed them, and then, with every mass set to 25 u, melted the middle of the stack at 5000 K, held it at 3200 K for 4.5 ps, cooled it to 1400 K in 9 ps and then to 100 K, and relaxed it. r²SCAN in our DFT code at 500 eV (PAW, Γ point, dipole correction) then relaxed it for up to 12 steps, towards 0.12 eV/Å. Atoms tagged 0 stayed where the potentials put them, and those tagged 2 moved as one body. The undoped stacks' and crystalline oxides' values were calculated beforehand in our DFT code, with the same PAW files. A threshold shift is the vacuum step of a blank, which is the same stack with a layer of HfO₂, less this stack's. The learned potential is poor for open 4f shells, so it melted La in place of Pm, and only the DFT relaxation tells the two apart. There Pm is trivalent, with its 4f electrons held in the core, so their levels are left out of the gap.", "check_against_measurements": "This method missed its check: for six elements, differences between mean shifts were 0.32 V off, where 0.25 was allowed and predicting no change gives 0.44. That supports a large change's direction, and not its size. The other quantities are unchecked. No measured shift was compared for Pm. No measured shift was compared for Sn.", "limits": "There is no silicon channel, gate metal or fixed charge, and the layer was put at the interface by hand. The potentials have no explicit long-range electrostatics. PET-MAD's energies favour large dipoles more than r²SCAN's do, so it probably exaggerates differences between layers. The slab's free faces can set its gap. The melt's height is fixed by an assumed volume for each oxide, which the added thickness mostly repeats.", "note": "This is one small glass. Its step scatters from glass to glass by 0.6 to 1.2 V, depending on the layer, so only the mean of many is a prediction. A state's shares are as our DFT code divides it among the atoms, and another division would give other shares.", "caution": "Some of these results are doubtful; see the notes after them.", "zero_of_the_shifts": "The blank only adds HfO₂ to HfO₂, which should shift nothing, yet its vacuum step lies 0.26 ± 0.05 V from that of the stack with no layer, for an unknown cause. So the zero of these shifts is unsure by about that much, and those from the blank were mostly more negative than the measured ones.", "threshold_shift_of_all_cells_V": {"mean": -0.425, "standard_error": 0.08, "cells": 123, "mean_from_the_stack_with_no_layer": -0.168}, "r2SCAN": {"vacuum_step_hafnia_less_silica_eV": -1.849, "slab_gap_eV": 3.535, "highest_filled_state_shares": {"O": 0.95, "Si": 0.02, "Hf": 0.0, "Pm": 0.01, "Sn": 0.01}, "lowest_empty_state_shares": {"O": 0.59, "Si": 0.02, "Hf": 0.06, "Pm": 0.03, "Sn": 0.3}, "threshold_shift_V": 0.324, "largest_force_left_eV_per_angstrom": 0.102, "dopants": {"Pm": {"effective_coordination_number": 5.67, "oxygen_bond_angstrom": 2.377, "share_of_its_oxygens_on_Si": 0.54, "share_of_its_oxygens_on_Hf": 0.5}, "Sn": {"effective_coordination_number": 4.85, "oxygen_bond_angstrom": 2.016, "share_of_its_oxygens_on_Si": 0.44, "share_of_its_oxygens_on_Hf": 0.44}}, "Si_O_Si_bridges": 38, "oxygens_on_one_Si": 20, "O_O_bonds": 0}, "structure_from_the_learned_potentials": {"cell_angstrom": [10.5, 10.5, 29.0], "elements": "O Si Si O O O Si O O O O Si O Si Si O Si Si O O O Si Si O O O O O O O O O Si O O O Si Si O O O Si O O O O Si O Si O Si O O O O Si O O Si Si O O Si Si O O Si O Si O O O Hf O O Hf O O Hf O O O Hf Hf Hf O O Hf O O Hf O O Hf O O O Hf O O O O O O Hf Hf O O O O O O O O O O O Hf Hf O O O O O O Hf Hf O O Hf O O Hf Hf Hf O O O O Hf O Hf Hf Hf O Pm O Pm O O Pm Sn O Pm Pm O O Sn O O O O O O Pm", "tags": "110111100111101011111011101101111001010000000011000001100111110010010000122122112221122122111222111111122111211212221221112122122211222221111221111111111111111111111", "positions_angstrom": [[1.311, 2.438, 9.525], [2.028, 8.36, 9.268], [0.545, 3.571, 8.698], [8.613, 1.937, 14.466], [10.496, 4.57, 9.886], [6.557, 3.882, 12.749], [3.695, 0.76, 13.562], [4.433, 6.752, 5.112], [5.133, 9.379, 5.607], [7.404, 9.597, 9.465], [4.828, 5.485, 9.32], [9.646, 5.682, 10.665], [0.571, 2.563, 13.456], [8.955, 9.348, 6.748], [5.592, 4.577, 16.879], [5.259, 4.156, 5.167], [10.06, 8.856, 14.7], [5.67, 7.347, 12.563], [2.036, 5.664, 15.19], [5.255, 0.343, 10.379], [8.603, 5.002, 11.704], [8.358, 6.497, 8.002], [0.77, 7.964, 12.018], [7.187, 1.165, 16.548], [3.307, 0.196, 12.018], [4.256, 7.725, 7.549], [8.908, 6.581, 9.529], [10.481, 6.593, 11.719], [6.817, 6.023, 7.925], [5.179, 0.28, 14.01], [10.471, 8.944, 13.097], [6.94, 4.449, 16.03], [6.291, 0.284, 9.153], [9.848, 2.943, 7.724], [9.446, 10.3, 7.962], [3.665, 1.323, 16.528], [4.066, 5.213, 5.546], [4.201, 9.778, 10.979], [5.896, 3.523, 7.578], [5.955, 1.586, 5.652], [10.474, 4.151, 5.435], [6.244, 3.152, 6.032], [1.408, 8.662, 7.785], [2.59, 8.597, 5.544], [10.284, 9.016, 5.823], [8.441, 7.936, 7.322], [6.993, 4.772, 11.498], [9.6, 0.536, 10.541], [6.064, 0.06, 6.266], [7.864, 3.404, 5.845], [1.165, 8.214, 6.252], [2.559, 4.74, 5.098], [1.379, 4.453, 7.601], [7.483, 1.415, 9.053], [3.234, 9.35, 9.744], [1.242, 4.994, 6.049], [0.971, 6.608, 6.081], [2.569, 6.811, 9.217], [9.941, 2.871, 14.569], [8.645, 0.231, 9.313], [4.909, 8.522, 11.705], [6.872, 4.186, 9.976], [9.262, 3.897, 6.51], [3.867, 6.323, 8.338], [2.199, 7.727, 12.694], [5.434, 0.229, 7.766], [4.122, 8.143, 5.951], [0.97, 8.624, 10.519], [6.134, 4.733, 8.639], [9.126, 5.378, 7.152], [7.634, 10.082, 6.109], [3.843, 5.244, 7.144], [3.735, 2.047, 18.489], [5.539, 7.586, 22.086], [5.537, 10.309, 21.892], [0.293, 2.243, 18.539], [9.038, 7.586, 22.084], [7.29, 5.1, 23.847], [9.052, 0.702, 16.09], [9.011, 3.267, 18.287], [9.041, 10.309, 21.892], [0.288, 2.659, 23.897], [9.038, 3.807, 23.474], [9.049, 4.785, 19.752], [7.311, 2.062, 18.545], [3.787, 5.1, 23.847], [9.036, 2.335, 22.084], [3.805, 7.437, 18.573], [3.787, 7.908, 23.899], [7.288, 2.658, 23.902], [9.075, 9.927, 19.746], [2.026, 3.338, 18.049], [4.641, 6.524, 13.529], [9.04, 9.056, 23.476], [0.289, 7.908, 23.898], [0.289, 10.35, 23.849], [8.818, 8.743, 18.022], [2.02, 4.827, 19.732], [7.216, 3.601, 19.991], [5.509, 8.544, 18.152], [1.824, 0.761, 18.152], [7.293, 8.855, 19.996], [7.114, 7.312, 16.354], [0.287, 5.1, 23.847], [2.039, 3.806, 23.473], [7.355, 7.413, 18.375], [5.388, 5.829, 17.983], [5.502, 0.898, 18.553], [7.288, 10.349, 23.849], [2.362, 8.828, 17.929], [7.442, 0.898, 20.193], [9.04, 5.06, 21.889], [0.064, 2.163, 16.061], [2.039, 10.309, 21.892], [5.539, 5.06, 21.891], [5.539, 2.335, 22.086], [3.627, 8.508, 15.658], [5.539, 3.806, 23.474], [7.288, 6.471, 22.373], [3.9, 6.215, 20.221], [9.74, 4.411, 14.831], [0.34, 3.633, 19.979], [2.039, 2.334, 22.084], [0.294, 6.093, 20.16], [3.788, 2.659, 23.9], [3.788, 1.22, 22.375], [5.551, 4.727, 19.862], [7.289, 7.908, 23.901], [2.037, 5.06, 21.89], [2.038, 9.056, 23.474], [8.879, 6.019, 18.181], [3.579, 0.945, 20.195], [0.287, 6.47, 22.372], [5.539, 9.056, 23.476], [0.287, 1.22, 22.374], [2.038, 7.586, 22.082], [3.788, 10.35, 23.85], [0.298, 0.949, 20.214], [3.805, 3.658, 19.875], [1.972, 10.0, 19.792], [0.313, 8.88, 19.763], [7.287, 1.22, 22.375], [3.788, 6.471, 22.373], [5.562, 9.904, 19.835], [6.332, 6.261, 11.562], [0.267, 7.369, 17.755], [2.277, 6.133, 18.206], [6.078, 2.581, 14.508], [9.214, 0.797, 18.168], [6.78, 7.916, 13.588], [0.937, 1.346, 11.433], [2.457, 10.185, 16.315], [0.426, 9.734, 15.857], [2.318, 3.444, 15.324], [8.149, 6.022, 14.688], [2.408, 0.196, 14.369], [8.623, 9.617, 14.923], [2.988, 7.09, 14.372], [10.06, 7.361, 15.249], [3.731, 2.377, 13.642], [7.172, 6.165, 20.149], [4.422, 4.201, 15.874], [3.756, 8.862, 20.038], [5.591, 3.345, 18.024], [6.137, 9.178, 15.522]]}, "structure_after_r2SCAN": {"cell_angstrom": [10.5, 10.5, 29.0], "elements": "O Si Si O O O Si O O O O Si O Si Si O Si Si O O O Si Si O O O O O O O O O Si O O O Si Si O O O Si O O O O Si O Si O Si O O O O Si O O Si Si O O Si Si O O Si O Si O O O Hf O O Hf O O Hf O O O Hf Hf Hf O O Hf O O Hf O O Hf O O O Hf O O O O O O Hf Hf O O O O O O O O O O O Hf Hf O O O O O O Hf Hf O O Hf O O Hf Hf Hf O O O O Hf O Hf Hf Hf O Pm O Pm O O Pm Sn O Pm Pm O O Sn O O O O O O Pm", "tags": "110111100111101011111011101101111001010000000011000001100111110010010000122122112221122122111222111111122111211212221221112122122211222221111221111111111111111111111", "positions_angstrom": [[1.365, 2.452, 9.482], [2.057, 8.39, 9.214], [0.545, 3.571, 8.698], [8.41, 2.003, 13.965], [10.414, 4.487, 9.886], [6.52, 4.179, 12.714], [3.492, 0.744, 13.251], [4.433, 6.752, 5.112], [5.133, 9.379, 5.607], [7.396, 9.666, 9.486], [4.813, 5.452, 9.313], [9.685, 5.694, 10.619], [0.44, 2.689, 13.153], [8.955, 9.348, 6.748], [5.287, 4.421, 16.362], [5.259, 4.156, 5.167], [9.699, 8.747, 14.356], [5.535, 7.368, 12.22], [1.864, 5.554, 14.767], [5.251, 0.495, 10.325], [8.598, 5.176, 11.714], [8.358, 6.497, 8.002], [0.71, 8.019, 11.848], [6.839, 1.116, 15.932], [3.148, 0.23, 11.702], [4.256, 7.725, 7.549], [8.954, 6.609, 9.503], [10.709, 6.529, 11.533], [6.817, 6.023, 7.925], [4.948, 0.246, 13.724], [10.147, 8.836, 12.787], [6.711, 4.232, 15.665], [6.315, 0.359, 9.123], [9.848, 2.943, 7.724], [9.446, 10.3, 7.962], [3.294, 1.272, 16.01], [4.066, 5.213, 5.546], [4.158, 9.878, 10.734], [5.896, 3.523, 7.578], [5.955, 1.586, 5.652], [10.474, 4.151, 5.435], [6.244, 3.152, 6.032], [1.408, 8.662, 7.785], [2.59, 8.597, 5.544], [10.284, 9.016, 5.823], [8.441, 7.936, 7.322], [7.008, 4.918, 11.386], [9.587, 0.592, 10.528], [6.064, 0.06, 6.266], [7.864, 3.404, 5.845], [1.165, 8.214, 6.252], [2.559, 4.74, 5.098], [1.379, 4.453, 7.601], [7.512, 1.469, 8.987], [3.252, 9.448, 9.482], [1.242, 4.994, 6.049], [0.971, 6.608, 6.081], [2.599, 6.84, 9.246], [9.733, 2.932, 14.21], [8.653, 0.273, 9.295], [4.82, 8.582, 11.408], [6.929, 4.179, 9.943], [9.262, 3.897, 6.51], [3.867, 6.323, 8.338], [2.093, 8.006, 12.63], [5.434, 0.229, 7.766], [4.122, 8.143, 5.951], [0.971, 8.732, 10.404], [6.134, 4.733, 8.639], [9.126, 5.378, 7.152], [7.634, 10.082, 6.109], [3.843, 5.244, 7.144], [3.401, 1.882, 17.967], [5.168, 7.363, 21.503], [5.166, 10.086, 21.31], [-0.041, 2.084, 17.955], [8.667, 7.362, 21.502], [6.919, 4.877, 23.264], [8.738, 0.691, 15.519], [8.663, 3.092, 17.728], [8.67, 10.086, 21.31], [-0.084, 2.436, 23.314], [8.667, 3.584, 22.891], [8.693, 4.592, 19.169], [6.949, 1.909, 17.976], [3.416, 4.877, 23.265], [8.665, 2.112, 21.502], [3.434, 7.287, 17.97], [3.416, 7.685, 23.317], [6.917, 2.435, 23.32], [8.708, 9.764, 19.17], [1.712, 3.203, 17.486], [4.438, 6.41, 12.954], [8.668, 8.833, 22.893], [-0.082, 7.685, 23.316], [-0.082, 10.128, 23.267], [8.462, 8.568, 17.504], [1.674, 4.66, 19.143], [6.843, 3.419, 19.401], [5.17, 8.392, 17.624], [1.509, 0.605, 17.623], [6.931, 8.686, 19.479], [6.703, 7.129, 15.91], [-0.084, 4.878, 23.265], [1.668, 3.583, 22.891], [7.018, 7.239, 17.874], [4.998, 5.66, 17.433], [5.157, 0.706, 17.949], [6.917, 10.126, 23.267], [1.959, 8.658, 17.346], [7.071, 0.718, 19.61], [8.669, 4.837, 21.307], [-0.173, 2.095, 15.631], [1.668, 10.086, 21.31], [5.168, 4.837, 21.308], [5.168, 2.112, 21.504], [3.489, 8.44, 15.256], [5.168, 3.584, 22.892], [6.917, 6.248, 21.791], [3.534, 6.03, 19.634], [9.534, 4.431, 14.615], [-0.001, 3.459, 19.394], [1.668, 2.111, 21.502], [-0.075, 5.916, 19.58], [3.417, 2.436, 23.317], [3.417, 0.997, 21.793], [5.166, 4.549, 19.295], [6.918, 7.685, 23.318], [1.666, 4.837, 21.308], [1.668, 8.833, 22.892], [8.541, 5.855, 17.631], [3.259, 0.724, 19.638], [-0.084, 6.247, 21.79], [5.168, 8.833, 22.893], [-0.084, 0.997, 21.792], [1.667, 7.363, 21.5], [3.417, 10.127, 23.268], [-0.073, 0.757, 19.634], [3.436, 3.463, 19.362], [1.605, 9.806, 19.226], [-0.049, 8.695, 19.199], [6.916, 0.997, 21.793], [3.417, 6.248, 21.79], [5.196, 9.725, 19.257], [6.375, 6.403, 11.236], [-0.11, 7.207, 17.324], [1.887, 5.998, 17.659], [5.841, 2.543, 14.09], [8.837, 0.644, 17.584], [6.524, 7.885, 13.367], [0.946, 1.359, 11.306], [2.126, 10.071, 15.808], [0.091, 9.705, 15.395], [2.096, 3.321, 14.894], [7.823, 5.866, 14.397], [2.103, 0.225, 13.924], [8.27, 9.545, 14.522], [2.913, 6.933, 14.019], [9.659, 7.279, 14.964], [3.541, 2.358, 13.258], [6.803, 5.964, 19.596], [4.229, 4.08, 15.237], [3.375, 8.664, 19.458], [5.182, 3.178, 17.486], [5.899, 9.131, 15.174]]}, "notes_on_the_results": {"known_limit": "Where our DFT code holds a lanthanide's 4f shell in the core, it uses pslibrary's PAW files with an added f projector. That projector was set by agreement with VASP, so a repeat in VASP isn't wholly independent. "}, "run_times": ["melt and quench of 2 cells with the learned potential PET-MAD, 64 runs (165 atoms): 2,199 to 6,314 s each on 4 vCPUs (AMD EPYC, Intel Xeon).", "r²SCAN relaxation in our DFT code, 126 runs (165 atoms): 157 to 1,215 s each on 16 vCPUs (AMD EPYC, Intel Xeon).", "HSE06 single point in our DFT code, 4 runs (165 atoms): 413 to 1,012 s each on 16 vCPUs (AMD EPYC, Intel Xeon)."]}